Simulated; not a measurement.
{"formula": "CaLaMg2In2", "space_group": "P-3m1", "property": "orbital make-up of the electronic states", "method": {"name": "r²SCAN, with Löwdin's projections of the states", "program": "our DFT code", "known_error": "In our tests on 61 crystals, our DFT code and VASP agreed within 0.05 eV on a centre and 1 point on a share nine times in ten, but another choice of orbitals often changes a share by 10 to 60% of itself, and typically moves a centre by 0.1 eV, or by 0.3 for an early metal's d and 0.7 for a metal's p."}, "notes": ["Our DFT code projects the states on free atoms' orbitals, made orthogonal by Löwdin's method, and our own script averages over energy, so counts and shares are approximate.", "A shell's centre is the mean energy of the middle 80% of its filled states, over all its element's atoms, and its marks are the means around their 10% and 90% points. Its count includes its share of the bonds, so a formally empty shell has one too.", "Energies are from the Fermi level, and states are counted down to −12 eV, or −17 for La 5d, In 5s and In 5p. A shell may have gaps between its marks, so its centre is a mean and needn't be a level. Weight in a distant band can pull a mark far out, and the centre too.", "Densities of states are of both spins, and are converged to about 5%, except beside narrow peaks and in dips. Those at the Fermi level are averaged over about 0.1 eV, so beside a steep edge they take in its tail.", "The rest of the states lies in shells that aren't named, such as most elements' outer s, or in no orbital, as between the atoms. Most metals' empty p shells aren't projected on, so their neighbours' counts and shares take in part of that weight.", "The empty d shell of Ca is projected on for the shares, and not for the counts.", "The d shells of Ca and La are wide enough to take in part of the neighbours' states, so their weight in the filled states and at the Fermi level can be too high.", "The f shell of La is empty in the free atom, so its count is mixed in from other states, and its weight in the filled states and at the Fermi level depends much on the projection.", "These states are calculated without spin–orbit coupling, which would split In 5p."], "structure": {"cell": {"a": 5.047, "c": 7.576}, "sites": [["Ca", "1a", 0, 0, 0], ["La", "1b", 0, 0, 0.5], ["Mg", "2d", "1/3", "2/3", 0.2504], ["In", "2d", "1/3", "2/3", 0.7381]], "relaxed_in": "r²SCAN", "starting_structure": "a calculated one from the Alexandria database"}, "values": {"filled_shells": {"La 5d": {"electrons_per_atom": 2.5, "centre_eV": -1.66, "lower_mark_eV": -4.9, "upper_mark_eV": -0.3}, "La 4f": {"electrons_per_atom": 0.1, "centre_eV": -0.92, "lower_mark_eV": -2.9, "upper_mark_eV": -0.1}, "In 5s": {"electrons_per_atom": 1.4, "centre_eV": -5.51, "lower_mark_eV": -6.4, "upper_mark_eV": -3.1}, "In 5p": {"electrons_per_atom": 3.2, "centre_eV": -1.49, "lower_mark_eV": -3.2, "upper_mark_eV": -0.4}}, "states_at_the_fermi_level_per_eV_per_atom": 0.46, "mean_states_per_eV_per_atom_in_ranges_from_the_fermi_level": {"−1.5 to 0 eV": 0.69, "−0.3 to 0 eV": 0.45, "0 to 0.3 eV": 0.44, "0 to 1.5 eV": 0.49}, "shares_at_the_fermi_level_percent": {"In 5p": 45, "La 5d": 26, "Ca 3d": 16, "La 4f": 3, "In 5s": 1, "the rest": 9}, "states_at_the_fermi_level_per_eV_per_atom_of_its_element": {"Ca 3d": 0.44, "La 5d": 0.71, "La 4f": 0.09, "In 5s": 0.015, "In 5p": 0.62}}, "ground_state": {"method": "r²SCAN", "program": "our DFT code", "energy_above_hull_meV_per_atom": 8, "magnetic_order": "none"}, "notes_on_the_results": {"notes": ["Within 1.5 eV of the Fermi level the density of states, per eV and atom and averaged over about 0.1 eV, is highest (0.95) at −0.75 eV. It stays above half of that from −1.58 to −0.33 eV, which reaches beyond those 1.5 eV. Within 1.5 eV of the Fermi level it is lowest (0.36) at +0.35 eV."]}, "run_times": {"this_property": ["Our DFT code, r²SCAN single point with density of states, 2 runs (6 atoms, 320 k-points, 2,025-point k-mesh for the density of states): 11 to 15 s each on 16 vCPUs (AMD EPYC).", "Of these, the runs added for the analysis of the shells (methods run: r²SCAN) used 2.9 vCPU-minutes.", "Of these, the runs added for the analysis of the Fermi level (methods run: r²SCAN) used 4.0 vCPU-minutes.", "A calculation may also rest on runs that weren't added for it."]}}